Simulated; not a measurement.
{"formula": "SrLa2Mn3O9", "space_group": "P-3c1", "property": "electric field gradients and quadrupole couplings", "method": {"name": "r²SCAN+U (U = 1.7 eV on Mn)", "program": "dft", "known_error": "In our tests on 74 crystals, none a known magnet or with a U, 83 quadrupole couplings lay typically 10% from the measured ones, but small ones can be far off, and in four salts with nearly degenerate d orbitals Fe's Mössbauer splittings were mostly 1.6 to 3 times too large."}, "notes": ["The gradients are for atoms at rest. Vzz is the tensor's principal value of largest size. A coupling is the size of eQVzz/h, for the isotope's tabulated quadrupole moment Q (Stone, IAEA, INDC(NDS)-0833, 2021). A site's number counts its element's sites in the structure's order.", "The gradients are those of the magnetic state, whose order, uneven filling of the orbitals or slight distortion can give a site a gradient or an asymmetry that the structure's symmetry forbids. Where it makes a site's atoms differ, the largest is given. An NQR line leaves out the hyperfine field of that order, which would split it.", "The remaining notes are on the crystal's structure and ground state.", "r²SCAN+U can choose the wrong magnetic order, or give one to a crystal that really has none."], "caution": "Some of these results are doubtful; see the notes after them.", "structure": {"cell": {"a": 5.512, "c": 13.348}, "sites": [["Sr", "2a", 0, 0, 0.25], ["La", "4d", "1/3", "2/3", 0.0852], ["Mn", "2b", 0, 0, 0], ["Mn", "4d", "1/3", "2/3", 0.3327], ["O", "6f", 0.4627, 0, 0.25], ["O", "12g", 0.1182, 0.3365, 0.9198]], "relaxed_in": "r²SCAN+U (U = 1.7 eV on Mn)", "starting_structure": "a calculated one from the Alexandria database"}, "values": {"sites": {"Sr": {"Vzz_1e21_V_per_m2": 3.68, "asymmetry": 0.0, "isotope": "87Sr", "quadrupole_coupling_size_MHz": 27.2, "highest_NQR_line_MHz": 4.53}, "La": {"Vzz_1e21_V_per_m2": 3.36, "asymmetry": 0.0, "isotope": "139La", "quadrupole_coupling_size_MHz": 16.7, "highest_NQR_line_MHz": 3.58}, "Mn1": {"Vzz_1e21_V_per_m2": 0.72, "asymmetry": 0.0, "Vzz_axis": "along c", "isotope": "55Mn", "quadrupole_coupling_size_MHz": 5.75, "highest_NQR_line_MHz": 1.73}, "Mn2": {"Vzz_1e21_V_per_m2": 0.01}, "O1": {"Vzz_1e21_V_per_m2": 9.05, "asymmetry": 0.31, "isotope": "17O", "quadrupole_coupling_size_MHz": 5.6, "highest_NQR_line_MHz": 1.65}, "O2": {"Vzz_1e21_V_per_m2": 7.94, "asymmetry": 0.06, "isotope": "17O", "quadrupole_coupling_size_MHz": 4.92, "highest_NQR_line_MHz": 1.47}}}, "ground_state": {"method": "r²SCAN+U", "program": "dft", "energy_above_hull_meV_per_atom": 0, "magnetic_order": "ferromagnetic"}, "notes_on_the_results": {"notes": ["By Löwdin's projections, Mn1's d orbitals hold 5.03 electrons, and dxy + dx²−y² − (dxz + dyz)/2 − dz² is −0.02, with z along the axis of Vzz; Mn2's d orbitals hold 5.04 electrons, and dxy + dx²−y² − (dxz + dyz)/2 − dz² is 0.00, with z along the axis of Vzz. These counts move charge from anions to cations, so they compare only between sites with like neighbours, and to about 0.03 electron. A positive imbalance makes Vzz more positive, but uneven p orbitals, which aren't counted, often outweigh it.", "At Sr, La, O1 and O2, a coarser mesh of k-points may change the gradient by up to a quarter, or by 0.04 × 10²¹ V/m² where it is small.", "At Mn2 the asymmetry comes out as 0.00, with Vzz along c, and 55Mn's coupling and highest NQR line as 0.108 and 0.032 MHz. Only Vzz is given as a value, and it shows only that the gradient is near zero, since in a metal so small a one may be mostly the k-mesh's noise.", "The remaining notes are on the crystal's structure and ground state.", "The Mn ions lie on a symmetry axis and, by a rough count from the net moment, may have their d level partly filled, and no run started from a Jahn–Teller distortion that alternates from ion to ion. So r²SCAN+U could have missed a gap that needs such a distortion, or an order of the orbitals or charges.", "The electrons with a U may settle in several states, and this is the lowest that a search found in this cell.", "The crystal comes out as a metal with its U, which suits insulators: a U favours moments, and an order of charges or orbitals that would open a gap can be missed."]}, "run_times": {"this_property": ["r²SCAN+U single point with electric field gradients, 2 runs (30 atoms, spin-polarised): 41 s (144 k-points) and 61 s (400 k-points) on 16 vCPUs (AMD EPYC).", "r²SCAN+U single point (30 atoms, 243 k-points, spin-polarised): 52 s on 16 vCPUs (AMD EPYC).", "Together these used 41 vCPU-minutes."]}}